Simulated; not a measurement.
{"formula": "MgCdSn2As4", "space_group": "I-4", "property": "point defect", "of": {"defect": "Mg on Cd's site"}, "method": {"name": "r²SCAN+rVV10 supercell at one k-point, searched from several starting structures in PBEsol, corrected for its size, and set against HSE06's band edges", "program": "VASP 6.6.1, with our DFT code for the band edges and the permittivity, and pydefect 0.10.1 for the correction", "known_error": "This sort of defect wasn't checked systematically, but donors' levels deeper than 0.1 eV were 0.4 eV from measured ones on average, and anion vacancies' 0.6 eV; formation energies were 0.5 eV off for Schottky and Frenkel pairs, nearly all in halides, and a like calculation of neutral oxygen vacancies was 0.8 eV off."}, "notes": ["Charges from +2 to −2 were calculated, in a supercell of 48 atoms whose images lie 11.3 Å apart. There, at one mean-value k-point, away from Γ, VASP relaxed 17 defect structures with PBEsol, and then, with r²SCAN+rVV10, the best at each charge that the defect held. A relaxation stops, often at its first step in the second functional, once it is predicted to gain under 4 meV more in the first or 8 meV in the second, and that gain is counted. One that runs out of steps may have up to 50 meV left. The size correction (after Kumagai and Oba) uses a static permittivity of 13.8 to 14.3 by axis.", "An electron that might trap itself beside it wasn't sought. Only the nearest neighbours are listed, so longer bonds may be left out."], "caution": "Some of these results are doubtful; see the notes after them.", "values": {"host_band_gap_eV": 0.84, "stable_charges": [0], "transition_levels": [], "formation_energy_with_fermi_level_at_valence_band_top_eV": {"0": -0.03}, "formation_energy_with_fermi_level_in_mid_gap_eV": -0.03, "growth_for_these_energies": {"favours_the_defect": "most", "chemical_potentials_from_elements_at_0_K_eV": {"Mg": -1.15, "Cd": -0.26}, "in_equilibrium_with": ["solid CdSnAs₂ from the Materials Project", "solid MgSnAs₂ from the Materials Project"]}}, "structure": {"cell": {"a": 6.094, "c": 11.909}, "sites": [["Mg", "2a", 0, 0, 0], ["Cd", "2c", 0, 0.5, 0.25], ["Sn", "2b", 0, 0, 0.5], ["Sn", "2d", 0, 0.5, 0.75], ["As", "8g", 0.2469, 0.2521, 0.8765]], "relaxed_in": "r²SCAN+rVV10", "starting_structure": "a calculated one from the Open Quantum Materials Database"}, "ground_state": {"method": "r²SCAN+rVV10", "program": "our DFT code", "energy_above_hull_meV_per_atom": 0, "magnetic_order": "none"}, "notes_on_the_results": {"notes": ["Aligned by the mean electrostatic potential, HSE06's valence-band top lies 0.16 eV below r²SCAN+rVV10's, and its conduction-band bottom 0.15 eV above r²SCAN+rVV10's, whose gap is 0.53 eV with the supercell's settings. These values leave out spin–orbit coupling, which narrows the ground state's gap by 0.08 eV. Unless it is said below, a deep level stays put while those edges move, so its depth changes by that edge's shift.", "The defect is neutral at every Fermi level, with no level in the gap.", "At a charge of 0, it has 4 As at 2.63 Å, where Cd had 4 As at 2.65 Å.", "With the Fermi level at the valence-band top, the formation energy is 1.52 eV at a charge of +2. By these runs that charge is never stable, and in a larger cell the defect may not keep it.", "When neutral it costs about nothing, so it mixes freely with the host.", "The remaining notes are on the crystal's structure and ground state.", "At its size, the gap in r²SCAN+rVV10 is typically 20 to 40% too narrow, by our tests, and can be under half the real one."]}, "run_times": {"this_property": ["Our DFT code, r²SCAN single point, 2 runs (8 atoms): 11 s (4×4×4 k-mesh) and 19 s (200 k-points) on 4 vCPUs (AMD EPYC).", "Our DFT code, r²SCAN single point with band energies, 3 runs (8 atoms, 5×5×5 k-mesh): from 12 s (bands at 3 k-points) to 30 s (bands at 97 k-points) on 4 vCPUs (AMD EPYC), summing to 56 s.", "Our DFT code, HSE06 single point (8 atoms, 75 k-points): 43 s on 16 vCPUs (AMD EPYC).", "Our DFT code, r²SCAN DFPT Γ-point phonons, permittivity and Born charges with their ground state (8 atoms, 200 k-points, further k-points of its own for the field's response): 2.8 min on 16 vCPUs (AMD EPYC).", "pydefect, finite-size charge corrections, 14 runs: 2 s each on 4 vCPUs, summing to 28 s.", "Its runs, timed or not, include those on the perfect crystal, and any on an element, but not those behind its hull of competing phases."]}}